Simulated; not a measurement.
{"formula": "Ca3LaAs3", "space_group": "P2_13", "property": "electronic permittivity and Born charges", "method": {"name": "HSE06 perturbation theory, with the ions held, on the structure from r²SCAN+rVV10", "program": "dft", "known_error": "In our tests of HSE06 on 19 crystals without moments, the electronic permittivity was typically 2% from the measured one, and at worst 35% too low."}, "notes": ["The indices and the reflectance, at normal incidence, hold well below the gap and above the vibrations, and the polarisability is by Clausius and Mossotti's relation.", "Tensors have x along a and y in the plane of a and b, and a Born tensor is that of the atom at its site's listed position, with a row for each direction of the field. An element's sites are numbered in the structure's order.", "The structure's stability wasn't tested in HSE06.", "The remaining notes are on the crystal's structure and ground state.", "The gap in r²SCAN+rVV10 is typically 20 to 30% too narrow, by our tests."], "caution": "Some of these results are doubtful; see the notes after them.", "values": {"electronic_permittivity": 9.74, "refractive_index": 3.12, "principal_refractive_indices": [3.121, 3.121, 3.121], "birefringence": 0.0, "reflectance_below_the_gap": 0.265, "electronic_polarisability_Å3_per_formula_unit": 32.4, "electronic_permittivity_tensor": [[9.74, 0, 0], [0, 9.74, 0], [0, 0, 9.74]], "born_charges_e": [{"site": "Ca1", "mean": 2.12, "tensor": [[2.12, 0.26, 0.23], [0.23, 2.12, 0.26], [0.26, 0.23, 2.12]]}, {"site": "Ca2", "mean": 2.19, "tensor": [[2.19, 0, 0.13], [0.13, 2.19, 0], [0, 0.13, 2.19]]}, {"site": "Ca3", "mean": 2.33, "tensor": [[2.33, 0.07, 0.09], [0.09, 2.33, 0.07], [0.07, 0.09, 2.33]]}, {"site": "La", "mean": 4.01, "tensor": [[4.01, 0.14, 0.26], [0.26, 4.01, 0.14], [0.14, 0.26, 4.01]]}, {"site": "As", "mean": -3.55, "tensor": [[-4.03, 0.16, 0.38], [0.31, -3.14, -0.28], [0.41, -0.11, -3.47]]}]}, "structure": {"cell": {"a": 9.005}, "sites": [["Ca", "4a", 0.0665, 0.0665, 0.0665], ["Ca", "4a", 0.5704, 0.5704, 0.5704], ["Ca", "4a", 0.8146, 0.8146, 0.8146], ["La", "4a", 0.3165, 0.3165, 0.3165], ["As", "12b", 0.0006, 0.7499, 0.1237]], "relaxed_in": "r²SCAN+rVV10", "starting_structure": "a calculated one from the Alexandria database"}, "ground_state": {"method": "r²SCAN+rVV10", "program": "dft", "energy_above_hull_meV_per_atom": 0, "magnetic_order": "none"}, "notes_on_the_results": {"notes": ["Where the gap without exact exchange is narrow or closed, as it is here, HSE06's electronic permittivity can be far off."]}, "run_times": {"this_property": ["HSE06 single point (28 atoms, 3×3×3 k-mesh): 2.5 min on 16 vCPUs (Intel Xeon).", "HSE06 DFPT permittivity and Born charges with their ground state (28 atoms, 3×3×3 k-mesh, further k-points of its own for the field's response): 5.0 min on 32 vCPUs (Intel Xeon).", "Together these used 3.3 vCPU-hours."]}}